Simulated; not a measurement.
{"material": "amorphous Zr₀.₈Lu₀.₂O₁.₉ on GaN", "family": "amorphous insulators on GaN and silicon carbide", "design": {"channel": "GaN", "host": "Zr", "guest": "Lu", "share": 0.2, "nitrogen": 0}, "what": "band alignment of amorphous Zr₀.₈Lu₀.₂O₁.₉ on GaN(0001)", "method": "The line-up is the mean of 10 stacks in r²SCAN, and the insulator's edges are the median of 6 vibrating cells in dielectric-dependent PBE0. All were quenched with the learned potential PET-MAD. The channel's edges are HSE06's, with spin–orbit coupling. The code is our DFT code, but for the channel's lattice and spin–orbit shift and the permittivity, which are VASP's. The interfaces are abrupt, with no interlayer. A stack has a gap if r²SCAN gives it over 0.3 eV at its one k-point. The others are averaged in, and the barriers are unsound if they are the majority. The optical permittivity is from r²SCAN in VASP.", "check_against_measurements": {"summary": "Barriers for holes were compared with 18 photoemission values from three groups, mostly of simple oxides on GaN. A change of insulator within one group's values was 0.63 eV off, against 1.03 eV for predicting no change, but among the metal oxides alone it was hardly better than predicting no change. Barriers for electrons failed the same check (1.6 eV off, no better than no change), and oxynitrides, the interface's own dipole and the other properties are unchecked.", "properties": {"barrier for holes": {"bar": "missed, with an error in a change of 0.63 eV, where 0.5 was allowed and predicting no change gives 1.03", "least_change_taken_as_resolved": "0.65 eV"}}, "failed": {"barrier for electrons": "an error in a change of 1.63 eV, against a bar of 0.50 and 1.60 for predicting no change"}}, "known_limit": "Against 12 measured cases on GaN and SiC, ten of this method's conduction edges were within about 0.8 eV, as often high as low. MgO's was about 3 eV too low, and that of an oxide of Al and Ti 1.5 eV too high. So a change in the barrier for electrons between insulators was no better than predicting none.", "caveats": ["By our own rule, a cell is partly crystallised if its cations' strongest Bragg peak is over half a perfect crystal's. Glassy ones have 0.15 to 0.4 of it, and some lie between.", "The hybrid's gaps of these glasses can miss those of real films by about 2 eV either way. Silica's is 9.9 eV against a measured 8.9 (Afanas'ev and Stesmans, 2000), and MgO's barriers on GaN are 2.3 eV for holes and 0.1 for electrons, against a measured 1.2 and 2.8 (Supardan and colleagues, 2019)."], "against_photoemission": "This very pair wasn't compared. In the check's ZrO₂ on GaN, the insulator's conduction edge over the channel's valence edge is 0.32 eV below one group's measured value, and the barrier for holes is 0.75 eV above one group's measured value. This design may miss by another amount.", "percent_of_stacks_with_a_gap": 100.0, "channel_gap_ev": 3.154, "values": {"electron_barrier_ev": 1.546, "hole_barrier_ev": 0.967, "insulator_gap_ev": 5.668, "density_g_cm3": 6.035, "optical_permittivity": 4.33}, "standard_errors_of_sampling": {"electron_barrier_ev": 0.081, "hole_barrier_ev": 0.087, "insulator_gap_ev": 0.112, "density_g_cm3": 0.103, "optical_permittivity": 0.071}, "partly_crystallised_but_counted_with_the_rest": {"stacks": "1 of 10", "cells_of_the_glass": "2 of 6"}, "definitions": "The barrier for holes is the channel's valence edge less the insulator's, and that for electrons is the insulator's conduction edge less the channel's. By our own rule, the glass's valence edge passes over one filled level for every 20 anions, which in oxides usually puts it 0.2 to 0.7 eV under the highest, and with nitrogen can put it further. Its conduction edge passes over up to as many empty levels that are spread over fewer than ten atoms.", "run_times": ["r²SCAN and HSE06 on the channel's crystal in our DFT code (4 atoms): 11 s on 16 vCPUs (Intel Xeon).", "melt, quench and vibrations of the glass with PET-MAD, 6 runs (87 atoms): 1,240 to 1,305 s each on 4 vCPUs (AMD EPYC).", "r²SCAN relaxation of the glass in our DFT code, 6 runs (87 atoms): 275 to 957 s each on 16 vCPUs (Intel Xeon).", "levels of the glass in our DFT code, once with HSE06 and twice with dielectric-dependent PBE0, 6 runs (87 atoms): 251 to 501 s each on 16 vCPUs (Intel Xeon).", "melt and quench of the insulator on the channel with PET-MAD, 10 runs (293 atoms): 653 to 1,608 s each on 16 vCPUs (AMD EPYC, Intel Xeon).", "r²SCAN relaxation of the stack in our DFT code, 10 runs (383 atoms): 479 to 1,152 s each on 16 vCPUs (Intel Xeon)."]}